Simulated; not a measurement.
{"formula": "La2Mg6Sn3", "space_group": "P-62m", "property": "Bader charges", "method": {"name": "r²SCAN, with Bader's analysis of the density", "program": "our DFT code", "known_error": "In our tests on over 100 crystals, our DFT code's and VASP's mean charges of an element differed by 0.01 e in the median, and by about 0.3 e at most, in perchlorates, where our DFT code's match a calculation with all the electrons."}, "notes": ["Sites are numbered by element in the order of the structure's list, and are given only where an element's atoms differ by 0.05 e or more.", "A Bader charge is not an oxidation state: in a salt it's usually smaller, and in an alloy it also counts how the atoms share the space.", "Our own script averages the atoms' charges, and gives any maximum of the density on a bond between two like atoms of a non-metal or metalloid to those atoms.", "Electrons between the atoms, as in an electride, count as an atom's unless the density has a maximum there.", "The values leave out spin–orbit coupling."], "values": {"mean_charges_e": {"La": 1.41, "Mg": 1.23, "Sn": -2.8}, "charges_of_unlike_sites_e": {"Mg1": 1.09, "Mg2": 1.37}, "mean_basin_volumes_Å3": {"La": 27.0, "Mg": 10.5, "Sn": 51.4}, "electrons_outside_the_atoms_per_formula_unit": 1.78}, "structure": {"cell": {"a": 8.585, "c": 4.563}, "sites": [["La", "2c", "1/3", "2/3", 0], ["Mg", "3f", 0.1982, 0, 0], ["Mg", "3g", 0.7191, 0, 0.5], ["Sn", "3g", 0.3924, 0, 0.5]], "relaxed_in": "r²SCAN", "starting_structure": "a calculated one from the Open Quantum Materials Database"}, "ground_state": {"method": "r²SCAN", "program": "our DFT code", "energy_above_hull_meV_per_atom": 25, "magnetic_order": "none"}, "notes_on_the_results": {"notes": ["The density has maxima away from the nuclei, whose 1.78 electrons per formula unit belong to no atom.", "The basins leave out 7% of the cell, where the density is under 0.001 electrons per bohr³ or belongs to no atom."]}, "run_times": {"this_property": ["Our DFT code, r²SCAN single point with Bader charges (11 atoms, 396 k-points): 54 s on 4 vCPUs (AMD EPYC)."]}}